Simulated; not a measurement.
{"formula": "PdAu2Bi", "space_group": "P4/mmm", "property": "orbital make-up of the electronic states", "method": {"name": "r²SCAN, with Löwdin's projections of the states", "program": "our DFT code", "known_error": "In our tests on 61 crystals, our DFT code and VASP agreed within 0.05 eV on a centre and 1 point on a share nine times in ten, but another choice of orbitals often changes a share by 10 to 60% of itself, and typically moves a centre by 0.1 eV, or by 0.3 for an early metal's d and 0.7 for a metal's p."}, "notes": ["Our DFT code projects the states on free atoms' orbitals, made orthogonal by Löwdin's method, and our own script averages over energy, so counts and shares are approximate.", "A shell's centre is the mean energy of the middle 80% of its filled states, over all its element's atoms, and its marks are the means around their 10% and 90% points. Its count includes its share of the bonds, so a formally empty shell has one too.", "Energies are from the Fermi level, and states are counted down to −12 eV, or −17 for Bi 6s and Bi 6p. A shell may have gaps between its marks, so its centre is a mean and needn't be a level. Weight in a distant band can pull a mark far out, and the centre too.", "Densities of states are of both spins, and are converged to about 5%, except beside narrow peaks and in dips. Those at the Fermi level are averaged over about 0.1 eV, so beside a steep edge they take in its tail.", "The rest of the states lies in shells that aren't named, such as most elements' outer s, or in no orbital, as between the atoms. Most metals' empty p shells aren't projected on, so their neighbours' counts and shares take in part of that weight.", "These states are calculated without spin–orbit coupling, which would split Au 5d and Bi 6p."], "values": {"filled_shells": {"Pd 4d": {"electrons_per_atom": 9.4, "centre_eV": -2.18, "lower_mark_eV": -4.5, "upper_mark_eV": -1.2}, "Au 5d": {"electrons_per_atom": 9.7, "centre_eV": -4.39, "lower_mark_eV": -5.8, "upper_mark_eV": -2.6}, "Bi 6s": {"electrons_per_atom": 1.9, "centre_eV": -11.0, "lower_mark_eV": -12.7, "upper_mark_eV": -2.9}, "Bi 6p": {"electrons_per_atom": 3.1, "centre_eV": -4.13, "lower_mark_eV": -6.8, "upper_mark_eV": -0.7}}, "states_at_the_fermi_level_per_eV_per_atom": 0.36, "mean_states_per_eV_per_atom_in_ranges_from_the_fermi_level": {"−1.5 to 0 eV": 0.73, "−0.3 to 0 eV": 0.41, "0 to 0.3 eV": 0.32, "0 to 1.5 eV": 0.34}, "shares_at_the_fermi_level_percent": {"Bi 6p": 32, "Pd 4d": 18, "Au 5d": 12, "Bi 6s": 2, "the rest": 35}, "states_at_the_fermi_level_per_eV_per_atom_of_its_element": {"Pd 4d": 0.26, "Au 5d": 0.085, "Bi 6s": 0.035, "Bi 6p": 0.46}}, "structure": {"cell": {"a": 3.719, "c": 5.702}, "sites": [["Pd", "1a", 0, 0, 0], ["Au", "2h", 0.5, 0.5, 0.2354], ["Bi", "1b", 0, 0, 0.5]], "relaxed_in": "r²SCAN", "starting_structure": "a calculated one from the Alexandria database"}, "ground_state": {"method": "r²SCAN", "program": "our DFT code", "energy_above_hull_meV_per_atom": 129, "magnetic_order": "none"}, "notes_on_the_results": {"notes": ["Within 1.5 eV of the Fermi level the density of states, per eV and atom and averaged over about 0.1 eV, is highest (2.09) at the lower end of that range. Within 1.5 eV of the Fermi level it is lowest (0.25) at +0.50 eV."]}, "run_times": {"this_property": ["Our DFT code, r²SCAN single point with density of states (4 atoms, 600 k-points, 3,888-point k-mesh for the density of states): 13 s on 4 vCPUs (AMD EPYC)."]}}